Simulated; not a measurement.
{"formula": "Cm2ReO5", "space_group": "I4/m", "property": "band gap", "method": {"name": "HSE06, without phonons or spin–orbit coupling, but for the values that name the coupling", "program": "dft", "known_error": "We have no test on such magnets, and in our tests on four magnetic dioxides of actinides HSE06 missed the measured gap by 0.3 eV on average."}, "notes": ["HSE06's band edges were sought on its k-mesh, at points where the ground state's bands lie at or near their edges, and where its own levels pointed to a narrower gap. So a place that symmetry doesn't fix is usually taken from those bands, and is only rough.", "That is with the moments along c, and is only an estimate, since a magnet's band edges may be other states in the two methods.", "Coordinates of k are in the reciprocal axes of the conventional cell.", "The remaining notes are on the crystal's structure and ground state.", "Nearly all the compounds of Cm from which the hull is built are copies of like elements' compounds, so a missing competing phase is likelier than usual.", "r²SCAN can choose the wrong magnetic order, or give one to a crystal that really has none."], "structure": {"cell": {"a": 8.783, "c": 5.874}, "sites": [["Cm", "8h", 0.1059, 0.3204, 0], ["Re", "4e", 0, 0, 0.3101], ["O", "4d", 0, 0.5, 0.25], ["O", "16i", 0.096, 0.809, 0.2423]], "relaxed_in": "r²SCAN", "starting_structure": "a guess, made by putting other elements into another crystal's structure, with its cell estimated from like compounds, by learned potentials and a fit to DFT's volumes"}, "values": {"band_gap_eV": 2.08, "gap_type": "indirect, but nearly direct", "valence_top_at": "near k = (0.46, 0.47, 0.42)", "conduction_bottom_at": "near k = (0.5, 0.5, 0.5)", "least_direct_gap_eV": 2.1, "least_direct_gap_at": "near k = (0.5, 0.5, 0.5)", "band_gap_with_spin_orbit_eV": 1.92}, "ground_state": {"method": "r²SCAN", "program": "dft", "energy_above_hull_meV_per_atom": 7, "band_gap_eV": 1.25, "band_gap_with_spin_orbit_eV": 1.08, "magnetic_order": "antiferromagnetic"}, "notes_on_the_results": {"notes": ["At their nearest, the two edges' k-points lie 0.09 Å⁻¹ apart.", "The gap with spin–orbit coupling is HSE06's, less the 0.16 eV that the coupling takes from the gap in r²SCAN on this structure.", "The remaining notes are on the crystal's structure and ground state.", "The crystal lies 7 meV per atom above another structure of this formula, one built by analogy with a form of Sm₂ReO₅, in space group P4/n."]}, "run_times": {"this_property": ["HSE06 single point with band energies (16 atoms, 45 k-points, bands at 9 k-points, spin-polarised): 12 min on 16 vCPUs (Intel Xeon)."]}}